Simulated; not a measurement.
{"series": "A molecule parts over two of the surface's atoms (the etchant: HF; the surface: GaN(10-10), with one OH on each top Ga and one H on each top N; the atoms to which its halves are drawn: Ga and OH)", "what_changes": "the proton's relay", "about": "These values are gathered from the members' own records, and the series may have further members that aren't given here. A pair of members is compared in the methods that have both. The methods disagree on it if two put it in opposite orders, each by more than any stated margin, and it's otherwise too close to tell if one is within that margin. Signs are counted likewise. A percentage is null where the mean size is within the margin. Agreement between methods doesn't show that they're right.", "quantities": [{"quantity": "the barrier from the lowest earlier minimum on the surface to the saddle, in eV"}, {"quantity": "the largest rise on the whole way from the reactants to the products, any desorption included, in eV"}, {"quantity": "the saddle's energy from the gas, in eV", "methods_and_checks": ["Plane-wave PAW DFT on slabs in VASP 6.6.1, with no zero-point terms. A learned potential proposed the structures, r²SCAN+rVV10 converged them, and any other method is a single point on those. This sort of step hasn't been checked against measurements. Where 17 saddles from the same search were set against experiments, mostly for small molecules on silicon and metals, r²SCAN+rVV10's energy from the gas was off by 0.38 eV on average (70% of their mean size), and too low in 16. These checks, and any counts of repeated searches, are from calculations in our DFT code, another code. The quickest 26 of 28 steps that were searched afresh in both codes had the same sort of outcome, though in one a search found only a part of the path. Their r²SCAN+rVV10 barriers and other energies differed by a mean 0.018 eV (under 2%), and by at most 0.05 eV but for two reaction energies (0.13 and 0.28 eV), whose searches probably found different products. The other 2 weren't compared. RPBE has no dispersion term, so can put a state that dispersion binds, as it does a large adsorbed molecule, far too high. The methods' agreement is therefore also counted without it."], "members": [{"member": "HF", "note": "Only a later part of the step has a saddle."}, {"member": "H₂O", "r²SCAN+rVV10": -1.14, "HSE06-D3(BJ)": -0.89, "rev-vdW-DF2": -0.96, "RPBE": -0.14}, {"member": "NH₃", "note": "Only a later part of the step has a saddle."}, {"member": "none", "r²SCAN+rVV10": -0.7, "HSE06-D3(BJ)": -0.51, "rev-vdW-DF2": -0.57, "RPBE": -0.05}], "agreement": {"margin": 0.03, "all methods but RPBE": {"on_each_member's_sign": {"agree": 2, "disagree": 0}, "on_each_pair's_order": {"agree": 1, "disagree": 0}}, "all methods": {"on_each_member's_sign": {"agree": 2, "disagree": 0}, "on_each_pair's_order": {"agree": 1, "disagree": 0}}, "HSE06-D3(BJ) against r²SCAN+rVV10": {"on_each_member's_sign": {"agree": 2, "disagree": 0}, "on_each_pair's_order": {"agree": 1, "disagree": 0}, "mean_difference": 0.22, "mean_absolute_difference_as_percent_of_the_mean_size": 23.9, "mean_absolute_difference_in_changes_between_members_as_percent_of_their_mean_size": 13.6}, "rev-vdW-DF2 against r²SCAN+rVV10": {"on_each_member's_sign": {"agree": 2, "disagree": 0}, "on_each_pair's_order": {"agree": 1, "disagree": 0}, "mean_difference": 0.155, "mean_absolute_difference_as_percent_of_the_mean_size": 16.8, "mean_absolute_difference_in_changes_between_members_as_percent_of_their_mean_size": 11.4}, "RPBE against r²SCAN+rVV10": {"on_each_member's_sign": {"agree": 2, "disagree": 0}, "on_each_pair's_order": {"agree": 1, "disagree": 0}, "mean_difference": 0.825, "mean_absolute_difference_as_percent_of_the_mean_size": 89.7, "mean_absolute_difference_in_changes_between_members_as_percent_of_their_mean_size": 79.5}}}, {"quantity": "the adsorption energy, in eV"}, {"quantity": "the reaction energy, in eV", "methods_and_checks": ["Plane-wave PAW DFT on slabs in VASP 6.6.1, with no zero-point terms. A learned potential proposed the structures, r²SCAN+rVV10 converged them, and any other method is a single point on those. This sort of step hasn't been checked against measurements. Where 17 saddles from the same search were set against experiments, mostly for small molecules on silicon and metals, r²SCAN+rVV10's energy from the gas was off by 0.38 eV on average (70% of their mean size), and too low in 16. These checks, and any counts of repeated searches, are from calculations in our DFT code, another code. The quickest 26 of 28 steps that were searched afresh in both codes had the same sort of outcome, though in one a search found only a part of the path. Their r²SCAN+rVV10 barriers and other energies differed by a mean 0.018 eV (under 2%), and by at most 0.05 eV but for two reaction energies (0.13 and 0.28 eV), whose searches probably found different products. The other 2 weren't compared. RPBE has no dispersion term, so can put a state that dispersion binds, as it does a large adsorbed molecule, far too high. The methods' agreement is therefore also counted without it. A relay comes back unchanged, so it can't change this energy. Any differences here only show which forms of the surface and the product each case's search found."], "members": [{"member": "HF", "note": "Its own record lists a doubt.", "r²SCAN+rVV10": -0.25, "HSE06-D3(BJ)": -0.2, "rev-vdW-DF2": -0.22, "RPBE": -0.32}, {"member": "H₂O", "r²SCAN+rVV10": -0.25, "HSE06-D3(BJ)": -0.2, "rev-vdW-DF2": -0.23, "RPBE": -0.33}, {"member": "NH₃", "note": "Its own record lists a doubt.", "r²SCAN+rVV10": -0.25, "HSE06-D3(BJ)": -0.2, "rev-vdW-DF2": -0.23, "RPBE": -0.33}, {"member": "none", "r²SCAN+rVV10": -0.25, "HSE06-D3(BJ)": -0.2, "rev-vdW-DF2": -0.22, "RPBE": -0.31}], "agreement": {"margin": 0.03, "all methods but RPBE": {"on_each_member's_sign": {"agree": 4, "disagree": 0}, "on_each_pair's_order": {"agree": 0, "disagree": 0, "too_close_to_tell": 6}}, "all methods": {"on_each_member's_sign": {"agree": 4, "disagree": 0}, "on_each_pair's_order": {"agree": 0, "disagree": 0, "too_close_to_tell": 6}}, "HSE06-D3(BJ) against r²SCAN+rVV10": {"on_each_member's_sign": {"agree": 4, "disagree": 0}, "on_each_pair's_order": {"agree": 0, "disagree": 0, "too_close_to_tell": 6}, "mean_difference": 0.05, "mean_absolute_difference_as_percent_of_the_mean_size": 20.0, "mean_absolute_difference_in_changes_between_members_as_percent_of_their_mean_size": null}, "rev-vdW-DF2 against r²SCAN+rVV10": {"on_each_member's_sign": {"agree": 4, "disagree": 0}, "on_each_pair's_order": {"agree": 0, "disagree": 0, "too_close_to_tell": 6}, "mean_difference": 0.025, "mean_absolute_difference_as_percent_of_the_mean_size": 10.0, "mean_absolute_difference_in_changes_between_members_as_percent_of_their_mean_size": null}, "RPBE against r²SCAN+rVV10": {"on_each_member's_sign": {"agree": 4, "disagree": 0}, "on_each_pair's_order": {"agree": 0, "disagree": 0, "too_close_to_tell": 6}, "mean_difference": -0.0725, "mean_absolute_difference_as_percent_of_the_mean_size": 29.0, "mean_absolute_difference_in_changes_between_members_as_percent_of_their_mean_size": null}}}]}